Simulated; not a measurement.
{"formula": "Ca2MnSnCl8", "space_group": "P2/m", "property": "magnetic ordering temperature, exchange couplings and magnons", "method": {"name": "r²SCAN+U+rVV10 (U = 1.7 eV on Mn) fit to collinear orders' energies, with a classical Monte Carlo", "program": "The DFT code and UppASD 6.0.2", "known_error": "On oxides and fluorides with a U it was mostly too low, and came within a quarter of the measured ordering temperature for 7 of 9 in our first test but only 1 of 11 in a second, where it gave 0.1 to 2 times the measured one, and it was far too high for a ferromagnetic iodide."}, "notes": ["The couplings are from the energies of collinear orders, with the relaxed crystal held. 14 runs were made, in cells of up to 24 atoms. The k-meshes have 16 to 27 points.", "The Curie–Weiss temperature is much rougher than an ordering temperature, and can have the wrong sign where couplings compete.", "A coupling's neighbours are the number of such pairs that an atom of its first site has, on average.", "With the same couplings, quantum spins S would have mean-field and Curie–Weiss temperatures (S + 1)/S times as large as these classical ones.", "With a U the couplings and magnons may still be too strong. Classical spins order too low, which can hide that in the temperature.", "The values leave out spin–orbit coupling.", "The remaining notes are on the crystal's structure and ground state.", "In our tests on five chlorides and bromides, the gap in r²SCAN with a U was up to 1.5 eV too narrow.", "r²SCAN+U+rVV10 can choose the wrong magnetic order, or give one to a crystal that really has none."], "caution": "Some of these results are doubtful; see the notes after them.", "structure": {"cell": {"a": 6.098, "b": 8.199, "c": 6.391, "beta": 90.14}, "sites": [["Ca", "2i", 0, 0.2407, 0], ["Mn", "1g", 0.5, 0, 0.5], ["Sn", "1h", 0.5, 0.5, 0.5], ["Cl", "2m", 0.25, 0, 0.8277], ["Cl", "2n", 0.2351, 0.5, 0.8561], ["Cl", "4o", 0.2656, 0.2259, 0.3453]], "relaxed_in": "r²SCAN+U+rVV10 (U = 1.7 eV on Mn)", "starting_structure": "a calculated one from the Alexandria database"}, "values": {"neel_temperature_K": 1.4, "mean_field_temperature_K": 2.0, "curie_weiss_temperature_K": -1.9, "model_keeps_the_order": true, "magnon_bandwidth_meV": 0.22, "mean_spins_with_what_they_induce_μB": {"Mn": 5.0}, "chief_couplings": [{"pair": "Mn–Mn", "distance_Å": 6.1, "neighbours": 2, "spins": "opposed", "J_meV": -0.02}, {"pair": "Mn–Mn", "distance_Å": 6.39, "neighbours": 2, "spins": "parallel", "J_meV": 0.01}, {"pair": "Mn–Mn", "distance_Å": 8.2, "neighbours": 2, "spins": "opposed", "J_meV": -0.11}, {"pair": "Mn–Mn", "distance_Å": 8.82, "neighbours": 2, "spins": "opposed", "J_meV": -0.12}]}, "ground_state": {"method": "r²SCAN+U+rVV10", "program": "dft", "energy_above_hull_meV_per_atom": 36, "magnetic_order": "antiferromagnetic"}, "notes_on_the_results": {"notes": ["They are fitted to E = −Σ J e·e over pairs of unit vectors, so a positive J favours parallel spins. There are 4 couplings, out to 8.8 Å, which take in those of longer bonds. The fit misses the energies by 0.01 meV per spin, where those energies span 0.52 meV per spin.", "All of one atom's couplings add up to: Mn +0.53 meV. In such a sum each counts as positive where it favours this order. In the model, parallel spins lie 0.51 meV per spin above this order, with the structure held.", "In the model this order is stable against every small turn, so no spiral, canting or other order lies lower.", "The order's stiffness depends on distant couplings, which stand in for all longer ones, so the Monte Carlo's figure is rough.", "The magnons are from linear spin-wave theory without anisotropy, and long waves travel at 0.19 km/s in the fastest direction and 0.05 in the slowest. But the long waves depend too much on distant couplings for that to be given as a value."]}, "run_times": {"this_property": ["r²SCAN+U+rVV10 single point, 14 runs (24 atoms, spin-polarised): from 8 s to 21 s (both of those: 16 k-points) on 16 vCPUs (Intel Xeon), summing to 3.1 min.", "UppASD, classical Heisenberg Monte Carlo temperature scan with the model's ground state and spin waves (2 spins and 8 couplings per cell, supercells of some thousands of spins): 24 s on 16 vCPUs (AMD EPYC).", "Together these used 57 vCPU-minutes."]}}